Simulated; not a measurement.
{"formula": "La4GeBi2Se", "space_group": "P2/m", "property": "optical response and colour of a metal", "method": {"name": "r²SCAN+rVV10", "program": "dft", "known_error": "In our tests on 21 metals, its reflectance near 633 nm missed the measured one by 4 percentage points in the median, but by 19 to 28 in copper, TiN and AuAl₂, and in an earlier test by 38 in VN."}, "notes": ["The spectrum is that of independent particles, without local fields or spin–orbit coupling. The free electrons' damping isn't calculated, but taken as 0.1 eV. The transitions between bands are smeared by 0.1 eV, and their lifetimes, which would smooth peaks and dips, are left out.", "A reflectance is a flat surface's at normal incidence, and the colour is that of its mirror reflection in daylight. They and ε are means over polarisations. The film is free-standing and has that mean ε, and the sunlight is AM1.5G. The sphere is far smaller than the wavelength, and a value for a range is a mean over photon energy. The dip is the lowest clear local minimum from 390 to 750 nm, and its place is only rough.", "r²SCAN+rVV10 misplaces the f levels of La, so the transitions from or to them are unreliable."], "caution": "Some of these results are doubtful; see the notes after them.", "structure": {"cell": {"a": 7.816, "b": 4.524, "c": 7.871, "beta": 109.31}, "sites": [["La", "2m", 0.2477, 0, 0.7649], ["La", "2n", 0.2401, 0.5, 0.2324], ["Ge", "1a", 0, 0, 0], ["Bi", "1f", 0, 0.5, 0.5], ["Bi", "1g", 0.5, 0, 0.5], ["Se", "1e", 0.5, 0.5, 0]], "relaxed_in": "r²SCAN+rVV10", "starting_structure": "a calculated one from the Alexandria database"}, "values": {"unscreened_plasma_energy_of_free_electrons_eV": null, "polarisation_of_plasmon_and_onset": "none, as they are those of the mean ε", "lowest_plasmon_eV": null, "interband_onset_eV": null, "reflectance_percent": {"450 nm": 35, "550 nm": 34, "633 nm": 32, "650 nm": 33}, "permittivity_at_633_nm": {"ε1": 6.4, "ε2": 7.9}, "dip_in_reflectance": {"wavelength_nm": 610, "reflectance_percent": 31}, "interband_ε2": {"0.5 eV": 24, "0.75 eV": 15, "1 eV": 13, "1.25 eV": 12, "1.5 eV": 11, "2 eV": 7.6, "3 eV": 11, "5 eV": 9.5}, "colour_CIELAB": {"L*": 65, "a*": -2, "b*": -3, "C*": 3}, "sunlight_absorbed_by_an_opaque_piece_percent": 62, "daylight_through_a_10_nm_film_percent": 44, "width_of_hyperbolic_range_eV": 0.0, "absorption_of_a_small_sphere_in_water_um2_per_um3": {"400 to 700 nm": 12, "700 to 1350 nm": 6.7}, "mean_interband_ε2_from_800_to_2500_nm": 14}, "ground_state": {"method": "r²SCAN+rVV10", "program": "dft", "energy_above_hull_meV_per_atom": 29, "magnetic_order": "none"}, "notes_on_the_results": {"notes": ["In this method it is a semimetal, whose few free carriers depend on how the Fermi level is smeared. Their plasma energy comes out about 1.4 eV (1.5 at 32° from a, 1.4 along b and 1.3 at 51° from c), which is too rough to count as a value, and the plasmon gets none either.", "Up to 8 eV, the mean ε₂ of the transitions between bands has a local peak of 11 at 3.2 eV. It is already over 1 at 0.3 eV, the lowest energy that is looked at, so no onset is given.", "At 633 nm, depending on the polarisation, the reflectance runs from 30 to 33%, a contrast of 4 points by the unrounded values.", "The absorption of a small sphere of it in water has no strong, clear peak between 0.5 and 5 eV, but rises to 50 μm² per μm³ by 5 eV. The sphere's plasmon needs ε₁ near −3.5 and a small ε₂.", "From 4.92 eV to 5.35 eV, ε₁ is negative for one polarisation and positive for another. But to count as hyperbolic it has to be larger in size than ε₂ in both, and no such range is 0.05 eV wide. Within that stretch it comes nearest at 5.08 eV, where ε is −1.9 + 9.2i at 28° from c and 0.55 + 8.5i at 48° from a."]}, "run_times": {"this_property": ["r²SCAN+rVV10 single point with independent-particle optics (8 atoms, 240 k-points, 120-point k-mesh for the optics, 172 bands, k·p interpolation between the k-points): 50 s on 16 vCPUs (AMD EPYC)."]}}